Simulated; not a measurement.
{"formula": "Mn5ON4", "space_group": "Immm", "property": "vacancy", "of": {"defect": "O vacancy", "charge": 0}, "method": {"name": "r²SCAN supercell, relaxed in a fixed cell", "program": "dft", "known_error": "In 25 pure metals the vacancy's energy was 0.3 eV from the measured one on average and up to 1.1 eV off, and O's in twelve oxides 0.8 eV and up to 1.9; no alloy or metallic compound was checked, and of magnetic compounds only two oxides, whose O vacancies were 0.3 and 0.9 eV too high."}, "notes": ["It is in an antiferromagnetic supercell of 100 atoms that repeats every 10.0 Å.", "In the compound the chemical potential of O is at most its element's, and wherever it is lower, the vacancy costs less by as much.", "The remaining notes are on the crystal's structure and ground state.", "r²SCAN can give a metal moments that are too large, or that the real one lacks, and can choose the wrong order.", "r²SCAN's large moments on Mn made several metals' volumes over 5% too large in our tests."], "caution": "The crystal's structure or ground state is in some doubt; see the notes after the results.", "structure": {"cell": {"a": 2.98, "b": 4.256, "c": 14.968}, "sites": [["Mn", "2a", 0, 0, 0], ["Mn", "4i", 0, 0, 0.199], ["Mn", "4i", 0, 0, 0.3925], ["O", "2d", 0.5, 0, 0.5], ["N", "4j", 0.5, 0, 0.1016], ["N", "4j", 0.5, 0, 0.2968]], "relaxed_in": "r²SCAN", "starting_structure": "a guess, made by putting other elements into another crystal's structure, and relaxing or resizing it with learned potentials"}, "values": {"formation_energy_with_its_atom_put_in_its_element_eV": 3.45, "the_same_with_no_atom_moved_eV": 3.58, "element_as": "O₂ molecules", "change_of_net_moment_muB": 0.3}, "ground_state": {"method": "r²SCAN", "program": "dft", "energy_above_hull_meV_per_atom": 25, "magnetic_order": "antiferromagnetic"}, "notes_on_the_results": {"notes": ["Relaxing moves the nearest atoms: 6 Mn by 0.04 Å inwards.", "A learned potential (PET-OMat) gave DFT its first guess, and found no other low minimum by pushing the atoms around this vacancy.", "The remaining notes are on the crystal's structure and ground state.", "In its magnetic order, a distortion strains the crystal by up to 0.6% and shifts atoms by up to 0.02 Å, which is averaged out in the structure that is given."]}, "run_times": {"this_property": ["The learned potential PET-OMat, relaxations of a supercell with a vacancy (99 atoms, 1 defect position): 43 s on 16 vCPUs (AMD EPYC).", "r²SCAN relaxation in a fixed cell, 2 runs (3×3×3 k-mesh, spin-polarised): 2.6 min (100 atoms, 4 steps) and 4.0 min (99 atoms, 5 steps) on 16 vCPUs.", "r²SCAN single point, 4 runs (spin-polarised): from 11 s (20 atoms, 135 k-points) to 8.9 min (99 atoms, 180 k-points) on 16 vCPUs (AMD EPYC), summing to 11 min.", "Together these used 5.0 vCPU-hours.", "Its runs, timed or not, include those on the perfect crystal, but not any shared ones behind its element's energy."]}}